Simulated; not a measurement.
{"formula": "Ce2AgBr8", "space_group": "C2/m", "property": "plasma frequency and Fermi velocity", "method": {"name": "r²SCAN+rVV10", "program": "The DFT code and BoltzTraP2 26.3.1", "known_error": "In our tests on 28 metals, its plasma frequencies missed the measured ones by 13% in the median and were mostly too high, most of all in the magnets Fe and FeSn, at 1.7 and 2.6 times the measured."}, "notes": ["BoltzTraP2 interpolated the bands from 514 irreducible k-points. The sums over the Fermi surface are at 300 K, without spin–orbit coupling. The plasma frequency is Drude's, unscreened. All electrons are taken to have one mean free path λ, which isn't calculated. Correlations that make electrons heavier are left out.", "These are the figures of the magnetic order that is given, and can change much with that order.", "Where Ce's 4f states lie at the Fermi level, their correlation can make the real velocity and plasma frequency far lower.", "The remaining notes are on the crystal's structure and ground state.", "r²SCAN leaves the 4f electron of trivalent Ce at the Fermi level, which can make an insulator a metal. A partly filled 4f shell has several states in r²SCAN, and a calculation can end in one that is up to 0.1 eV per atom above the lowest.", "Without a U, r²SCAN+rVV10 can turn an insulating oxide or halide with moments into a metal.", "r²SCAN+rVV10 can give a metal moments that are too large, or that the real one lacks, and can choose the wrong order."], "caution": "Some of these results are doubtful; see the notes after them.", "structure": {"cell": {"a": 19.344, "b": 4.111, "c": 8.221, "beta": 87.75}, "sites": [["Ag", "2a", 0, 0, 0], ["Ce", "4i", 0.3342, 0, 0.6971], ["Br", "4i", 0.0946, 0, 0.4908], ["Br", "4i", 0.159, 0, 0.0376], ["Br", "4i", 0.2798, 0, 0.3334], ["Br", "4i", 0.4885, 0, 0.7901]], "relaxed_in": "r²SCAN+rVV10", "starting_structure": "a calculated one from the Alexandria database"}, "values": {"plasma_frequency_eV": 0.28, "rms_fermi_velocity_1e5_m_per_s": 0.29, "resistivity_times_mean_free_path_1e-16_ohm_m2": 210, "lowest_plasma_frequency_eV": 0.09, "highest_plasma_frequency_eV": 0.45, "resistivity_times_mean_free_path_along_best_axis_1e-16_ohm_m2": 88.9, "resistivity_times_mean_free_path_along_worst_axis_1e-16_ohm_m2": null, "spin_polarisation_of_current_percent": 100}, "ground_state": {"method": "r²SCAN+rVV10", "program": "dft", "energy_above_hull_meV_per_atom": 17, "magnetic_order": "ferromagnetic", "kind_of_order_is_decided_in_this_method": false}, "notes_on_the_results": {"notes": ["The plasma frequency is 0.45 eV along b, 0.18 at 25° from c and 0.09 at 4° from [10−1], with a root mean square of 0.28.", "The resistivity times λ is 88.9 × 10⁻¹⁶ Ω m² along b, 425 at 24° from c and 1500 at 3° from [10−1], with a harmonic mean of 210. A product of over 999 isn't given as a value, since it is only rough, and the k-mesh's noise can make it far too low.", "The mean plasma frequency is 0.28 eV for the majority spin and 0.00 eV for the minority spin, which add in squares. In these sums the two spins have 1.11 and 0.00 states per eV and atom. With one relaxation time, the current's spin polarisation is 100%, in favour of the majority spin.", "A plasma frequency under 0.2 eV may be mostly the k-mesh's noise.", "The remaining notes are on the crystal's structure and ground state.", "The magnetic order is undecided, since the lowest states are too close to rank with confidence.", "The ground state's Fermi level lies about 0.2 eV below a gap of about 0.6 eV, with 1 hole between them for every 11 atoms."]}, "run_times": {"this_property": ["r²SCAN+rVV10 single point with band energies, 5 runs (11 atoms, 288 k-points, spin-polarised): from 10 min (bands at 69 k-points) to 12 min (bands at 320 k-points) on 16 vCPUs (Intel Xeon), summing to 58 min.", "BoltzTraP2, band interpolation and Boltzmann transport, 3 runs (11 atoms, 4 bands): from 2 s (69 irreducible k-points) to 3 s (514 irreducible k-points) on 4 vCPUs (AMD EPYC), summing to 8 s.", "Together these used 15 vCPU-hours."]}}